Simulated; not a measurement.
{"formula": "KGd2CuS4", "space_group": "Cmcm", "property": "Mössbauer parameters", "of": {"nucleus": "155Gd"}, "method": {"name": "r²SCAN", "program": "dft", "known_error": "In our tests its isomer shifts missed 17 measured ones by 0.02 mm/s on average, of a range of 0.7."}, "notes": ["The parameters are for atoms at rest. Velocities are for the γ ray of 86.5 keV. The coupling is eQVzz, for the ground level's tabulated quadrupole moment Q of +1270 mb (Stone, IAEA, INDC(NDS)-0833, 2021).", "The isomer shift is against a source in SmPd₃, from the density at the nucleus by a straight line that is fitted to the measured shifts of 17 sites. Thirteen of those sites are in closely related silicides, and none is in an oxide. In our tests on three metals, Vzz was 0.4 to 1.6 times the measured one.", "Spin–orbit coupling is left out, which can move the gradients at and beside Gd. In our tests it moved some heavy elements' by next to nothing, and Bi's in Bi₂Se₃ by over half.", "The gradients are those of the magnetic state, whose order, uneven filling of the orbitals or slight distortion can give a site a gradient or an asymmetry that the structure's symmetry forbids.", "The remaining notes are on the crystal's structure and ground state.", "The gap in r²SCAN is typically 20 to 30% too narrow, by our tests.", "r²SCAN can choose the wrong magnetic order, or give one to a crystal that really has none."], "values": {"sites": {"Gd": {"isomer_shift_mm_per_s": 0.54, "quadrupole_coupling_mm_per_s": 0.92, "Vzz_1e21_V_per_m2": 2.09, "asymmetry": 0.2, "Vzz_axis": "at 81° to its shortest bond (to S)"}}}, "structure": {"cell": {"a": 3.986, "b": 13.591, "c": 13.768}, "sites": [["K", "4c", 0, 0.1078, 0.25], ["Gd", "8f", 0, 0.3655, 0.0623], ["Cu", "4c", 0, 0.8366, 0.25], ["S", "4a", 0, 0, 0], ["S", "4c", 0, 0.4293, 0.25], ["S", "8f", 0, 0.263, 0.6127]], "relaxed_in": "r²SCAN", "starting_structure": "a calculated one from the Materials Project"}, "ground_state": {"method": "r²SCAN", "program": "dft", "energy_above_hull_meV_per_atom": 0, "magnetic_order": "antiferromagnetic"}, "notes_on_the_results": {"notes": ["No hyperfine field is given, since in our tests at Eu and Gd its contact part was 3 to 8 times the whole measured field."]}, "run_times": {"this_property": ["r²SCAN single point with electric field gradients (16 atoms, 96 k-points, spin-polarised): 56 s on 16 vCPUs (AMD EPYC)."]}}